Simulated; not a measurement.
{"formula": "NpPS", "space_group": "Cm", "property": "magnetic ground state among collinear orders", "method": {"name": "r²SCAN", "program": "dft", "known_error": "On compounds of Ce, Yb and the actinides in our tests, it told rightly whether a magnet has a net moment or is an antiferromagnet in 29 of 41, and gave moments to 30 of 43 that have no magnetic order."}, "notes": ["The moments are spins alone, and a site's is that within a sphere whose radius is about 0.4 of its atom's shortest bond.", "A label such as Np2 counts that element's sites, in the structure's order.", "The values with spin–orbit coupling rest on a further run, with no atom moved and the spins started along c. All the others leave it out. A small change in an actinide's spin doesn't show that the coupling matters little.", "The polarisation is averaged over about 0.1 eV, and is negative since it favours the spin of the negative moments.", "The crystal's structure is within 0.1 Å of space group Imm2.", "A partly filled 5f shell has several states in r²SCAN, and a calculation can end in one that is up to 0.1 eV per atom above the lowest, with another gap and another ranking of the magnetic orders. In our tests, r²SCAN's volumes for metals with moments on uranium, plutonium or americium ran from 6% too small to 15% too large. An order of the 5f electrons can distort a crystal far more here than it really does: in our tests it strained a cubic one by 3.5%.", "The moments on neptunium are the spins alone, without the orbital moment, which opposes the spin and is usually as large or larger. The real moments on neptunium, and their order, may be quite different, and in many such metals they vanish.", "The fillings of the 5f orbitals in these states weren't compared, so some of the difference between them may not be a coupling of the spins.", "DFT can miss strong correlation in the 5f bands of neptunium, so the real states at the Fermi level may be quite different.", "r²SCAN can give a metal moments that are too large, or that the real one lacks, and can choose the wrong order."], "caution": "Some of these results are doubtful; see the notes after them.", "structure": {"cell": {"a": 17.183, "b": 3.764, "c": 3.922, "beta": 103.13}, "sites": [["Np", "2a", 0, 0, 0], ["Np", "2a", 0.2785, 0, 0.2812], ["P", "2a", 0.1379, 0, 0.665], ["P", "2a", 0.6406, 0, 0.0306], ["S", "2a", 0.454, 0, 0.4505], ["S", "2a", 0.8253, 0, 0.8208]], "relaxed_in": "r²SCAN", "starting_structure": "a calculated one from the Open Quantum Materials Database"}, "values": {"magnetic_order": "ferrimagnetic", "kind_of_order_is_decided_in_this_method": false, "net_moment_μB_per_formula_unit": 0.01, "magnetisation_T": 0.003, "site_moments_μB": {"Np2": 3.57, "Np1": -3.54, "P2": -0.03, "S1": 0.03}, "spin_polarisation_at_fermi_level_percent": -9, "with_spin_orbit": {"sizes_of_spin_moments_μB": {"Np": 3.38}}, "without_it_on_the_same_k_points": {"sizes_of_spin_moments_μB": {"Np": 3.55}}, "list_of_orders_from_another_structure_or_filling": [{"order": "spins opposed in half of the Np–Np pairs at 3.82 Å, all at 4.42 Å, half at 4.55 Å and all at 5.40 Å", "energy_meV_per_magnetic_atom": -92}, {"order": "spins opposed in half of the Np–Np pairs at 3.82 Å, none at 4.42 Å, half at 4.55 Å and all at 5.40 Å", "energy_meV_per_magnetic_atom": -89}, {"order": "spins opposed in all of the Np–Np pairs at 3.82 Å, none at 4.42 Å, half at 4.55 Å and none at 5.40 Å", "energy_meV_per_magnetic_atom": -26}, {"order": "the ground state's order (spins opposed in none of the Np–Np pairs at 3.82 Å, all at 4.42 Å, all at 4.55 Å and none at 5.40 Å)", "energy_meV_per_magnetic_atom": -21}, {"order": "parallel spins", "energy_meV_per_magnetic_atom": 0}]}, "ground_state": {"method": "r²SCAN", "program": "dft", "energy_above_hull_meV_per_atom": 17}, "notes_on_the_results": {"notes": ["Another order lies about as low in the rougher runs, and the net moment is small, so the kind of order isn't decided.", "By their coarse meshes of k-points, the list's energies can be several meV off.", "The runs in the list of orders had another structure, spin state or filling of the orbitals than the ground state, so their energies don't measure the coupling of its spins.", "The crystal's relaxation began in space group I4/mmm with 6 atoms in the primitive cell, and didn't keep that symmetry.", "The crystal lies 17 meV per atom above another structure of this formula, one built by analogy with a form of CePS, in space group I4mm.", "Its opposed Np moments are equal, as in an antiferromagnet, and it counts as ferrimagnetic only because no symmetry relates their sites. Spins are parallel out to 3.92 Å, and opposed in all of the Np1–Np2 pairs at 4.60 Å and in all at 4.66 Å. The pairs that S bridges at over 140° are Np–S–Np at 5.44 Å (148°), all parallel.", "This is the lowest state found from eight collinear starts. The list's distances and energies, per Np, are from rougher runs with fewer k-points, on the structure to which parallel spins first relaxed. With the two compared states relaxed and with the full k-points, this state lies 120 meV per Np below parallel spins. The order that is lowest in the list ends 150 meV per Np above this one. The list leaves out further states, from −19.3 up.", "This order ends lower than in the list, after a relaxation that strains the crystal by up to 3.4% and shifts atoms by up to 0.36 Å.", "Parallel spins gain 113 meV per Np in another structure, to which an opposed order led, and the comparison allows for that. Much of that gain may come from another filling of the f orbitals, and not from the atoms' moves.", "Spin–orbit coupling takes the ground state's density of states at the Fermi level from 0.17 to 0.22 per eV per atom."]}}